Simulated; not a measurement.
{"material": "Im-3m Mo(100) on Fm-3m HfN(100)", "family": "joints between two conductors", "design": {"substrate": "HfN", "film": "Mo", "fit": 1}, "method": "One abrupt interface between two stoichiometric slabs in vacuum, at 0 K, with the film strained to the substrate. Indices are on the axes of each space group's standard setting. Each crystal was relaxed beforehand in r²SCAN+rVV10 in VASP. The learned potential PET-MAD ranked its faces and endings, and with D3 chose the arrangement, and but for magnetic metals and some other magnets set the film's thinning and inner displacements and each slab's far face, which DFT holds as they are. r²SCAN+rVV10 in our DFT code (PAW, 480 eV, dipole correction) relaxed up to 6 Å on each side of the interface, and the same atoms of each slab alone, for up to three pairs of endings. The values are those of the pair with the highest work of separation less the cost of its two cuts, which is the potential's less what the bare slabs gain in DFT.", "check_against_measurements": {"summary": "The works were compared with published values for 30 pairs. The 6 pairs of solid elements, whose values rest on estimated surface energies, were 0.27 J/m² off (root mean square), but the 24 of a metal on a carbide, nitride or boride, mostly measured as liquid drops and then raised by 28% (the median by which the solid metals' calculated surface energies exceed their liquids' measured surface tensions), were 1.3 J/m² too high on average, and their differences hardly beat predicting none (1.15 against 1.26 J/m²). The work functions of 41 faces, nearly all of elements, were 0.31 eV off, and 0.11 eV too low on average. Works between other compounds, and the distance, are unchecked. About a fifth of the library was added after this comparison: most of its magnets, ordered alloys and semimetals, every crystal of over 24 atoms, and those with Pr, Nd or a noble gas.", "properties": {"work of separation": {"bar": "missed, with an error in a change of 1.18 J/m², against a bar of 0.45 and 1.44 for predicting no change", "least_change_taken_as_resolved": "1.45 J/m²"}, "contact potential": {"bar": "missed, with an error in a change of 0.41 eV, against a bar of 0.30 and 0.82 for predicting no change", "least_change_taken_as_resolved": "0.45 eV"}}}, "warnings": ["Nothing tests how far the two crystals would react in time, or whether this interface could be grown. Other faces, endings or oxygen contents can give very different values."], "substrate": {"formula": "HfN", "space_group": "Fm-3m", "lattice_lengths_A": [4.514, 4.514, 4.514], "face": "(100)", "cells_in_the_ending": 1, "outer_planes_before_relaxing": "HfN, HfN at 2.3 Å", "on_the_relaxed_bare_face": "each element's outermost atom lies at a depth of 0.0 Å for N and 0.2 Å for Hf", "bare_work_function_eV": 2.19}, "film": {"formula": "Mo", "space_group": "Im-3m", "lattice_lengths_A": [3.149, 3.149, 3.149], "face": "(100)", "cells_in_the_ending": 1, "outer_planes_before_relaxing": "Mo, Mo at 1.6 Å", "note": "The lattice lengths are the unstrained crystal's, and the bare levels the strained film's.", "bare_work_function_eV": 3.88}, "fit": "1 cell of Mo(100) on 1 of HfN(100), with [010] along [011], in 10.2 Å² and 20 atoms; the film is strained by +1.4% and +1.4% in the plane and −0.8% along its normal", "values": {"work_of_separation_J_per_m2": 5.94, "shortest_distance_across_A": 2.18, "contact_potential_eV": 1.68}, "standard_errors": {}, "definitions": {"work_of_separation_J_per_m2": "The energy to part the interface into two relaxed slabs, with the film still strained.", "shortest_distance_across_A": "The shortest distance between an atom of the substrate and one of the film.", "contact_potential_eV": "The film's work function less the substrate's, on the bare faces that join."}, "search": ["the learned potential PET-MAD, with D3's dispersion, relaxed 32 placings, and has a work of separation of 5.57 J/m² for this one", "HfN ends, before relaxing and in one cell of its face, in HfN, HfN at 2.3 Å"], "other_endings": [], "bonding": "shortest distance across 2.18 Å (Mo–N, the film's atom first); contacts within 1.17 times their covalent radii and 0.7 Å of both atoms' shortest: Mo–N 9.8 per nm² at 2.18 Å, Mo–Hf 9.8 per nm² at 3.36 Å", "structure": {"cell_A": [[3.192, 0.0, 0.0], [0.0, 3.192, 0.0], [0.0, 0.0, 38.4]], "symbols": "Hf N Hf N Hf N Hf N Hf N Hf N Mo Mo Mo Mo Mo Mo Mo Mo", "substrate_atoms": 12, "positions_from_the_learned_potential_A": [[1.6, 1.6, 7.34], [0.01, 3.19, 7.14], [0.0, 3.19, 9.5], [1.6, 1.6, 9.48], [1.6, 1.6, 11.75], [0.0, 0.0, 11.75], [3.19, 0.0, 13.99], [1.6, 1.6, 14.01], [1.59, 1.6, 16.26], [3.19, 0.0, 16.31], [3.19, 0.0, 18.69], [1.59, 1.6, 18.42], [0.0, 0.01, 31.26], [1.59, 1.6, 29.94], [3.19, 0.01, 28.29], [1.59, 1.6, 26.78], [3.19, 0.01, 25.18], [1.59, 1.6, 23.68], [3.19, 0.0, 22.03], [1.59, 1.6, 20.59]], "relaxed_positions_A": [[1.6, 1.6, 7.34], [0.01, 3.19, 7.14], [0.0, 3.19, 9.5], [1.6, 1.6, 9.48], [1.6, 1.6, 11.75], [0.0, 0.0, 11.75], [3.19, 0.0, 13.99], [1.6, 1.6, 14.0], [1.59, 1.6, 16.24], [3.19, 0.0, 16.31], [3.19, 0.0, 18.67], [1.59, 1.6, 18.41], [0.01, 0.01, 31.24], [1.6, 1.6, 29.92], [3.19, 0.01, 28.27], [1.59, 1.6, 26.76], [3.19, 0.0, 25.16], [1.59, 1.6, 23.66], [3.19, 0.0, 22.02], [1.59, 1.6, 20.59]], "largest_force_eV_per_A": 0.074}, "run_times": ["structure search with the learned potential PET-MAD and D3 (20 atoms): 73 s on 16 vCPUs (AMD EPYC).", "r²SCAN+rVV10 relaxation of a slab in our DFT code, 3 runs (8 to 20 atoms): 20 to 56 s each on 16 vCPUs (AMD EPYC, Intel Xeon).", "r²SCAN+rVV10 single point of a slab in our DFT code, 3 runs (8 to 20 atoms): 6 to 27 s each on 16 vCPUs (AMD EPYC)."]}